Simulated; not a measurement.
{"series": "added HF (1 for each (1×1) cell), on H-ended (110) faces of the class: group IV", "what_changes": "the material, and with it the slab's cell and thickness", "about": "These values are gathered from the members' own records, and the series may have further members that aren't given here. A pair of members is compared in the methods that have both. The methods disagree on it if two put it in opposite orders, each by more than any stated margin, and it's otherwise too close to tell if one is within that margin. Signs are counted likewise. A percentage is null where the mean size is within the margin. Agreement between methods doesn't show that they're right.", "quantities": [{"quantity": "the mean energy of HF(g) → HF(surface, split or whole), in eV", "methods_and_checks": ["r²SCAN+rVV10, on the lowest structures that a search on learned potentials and DFT's relaxations found. A mean or a change counts from the starting surface. RPBE, rev-vdW-DF2 and HSE06 are single points on the r²SCAN+rVV10 structures and lattice, and of those only rev-vdW-DF2 has dispersion. The cell keeps the untreated lattice, so a modified layer can be strained. Energies have no zero-point, thermal or spin–orbit terms, and none is a barrier. Against measurements, r²SCAN+rVV10 overbound atoms on metals by a mean 12% of their bonds (28% for halogens), where RPBE erred by 5%, and its shifts of levels were off by 38%. Both missed our marks. No binding energy was checked on a semiconductor."], "members": [{"member": "Ge(110), with one H on each top Ge atom, at 4.4 per nm²", "note": "Back bonds broken in the cell: 1. Added atoms that lie beneath a neighbour, other than H on N, O or a halogen: 0. Atoms other than H, N, O, S and halogens that lie over 1.2 Å from the starting places that they best match: 1 Ge (up to 1.2 Å). Still whole: 5 of the 6 HF. A whole HF that only dispersion holds didn't count, and might be lower.", "r²SCAN+rVV10": -0.37, "RPBE": -0.14, "rev-vdW-DF2": -0.33, "HSE06": -0.23}, {"member": "Si(110), with one H on each top Si atom, at 4.8 per nm²", "note": "Back bonds broken in the cell: 6. Added atoms that lie beneath a neighbour: 0. Atoms other than H, N, O, S and halogens that lie over 1.2 Å from the starting places that they best match: 4 Si (up to 4.0 Å; 4 lifted by over 1.5 Å, and at most 2.2). Still whole: 0 of the 6 HF.", "r²SCAN+rVV10": -1.18, "RPBE": -0.83, "rev-vdW-DF2": -1.07, "HSE06": -0.97}], "agreement": {"margin": 0.03, "all methods": {"on_each_member's_sign": {"agree": 2, "disagree": 0}, "on_each_pair's_order": {"agree": 1, "disagree": 0}}, "RPBE against r²SCAN+rVV10": {"on_each_member's_sign": {"agree": 2, "disagree": 0}, "on_each_pair's_order": {"agree": 1, "disagree": 0}, "mean_difference": 0.29, "mean_absolute_difference_as_percent_of_the_mean_size": 37.4, "mean_absolute_difference_in_changes_between_members_as_percent_of_their_mean_size": 14.8}, "rev-vdW-DF2 against r²SCAN+rVV10": {"on_each_member's_sign": {"agree": 2, "disagree": 0}, "on_each_pair's_order": {"agree": 1, "disagree": 0}, "mean_difference": 0.075, "mean_absolute_difference_as_percent_of_the_mean_size": 9.7, "mean_absolute_difference_in_changes_between_members_as_percent_of_their_mean_size": 8.6}, "HSE06 against r²SCAN+rVV10": {"on_each_member's_sign": {"agree": 2, "disagree": 0}, "on_each_pair's_order": {"agree": 1, "disagree": 0}, "mean_difference": 0.175, "mean_absolute_difference_as_percent_of_the_mean_size": 22.6, "mean_absolute_difference_in_changes_between_members_as_percent_of_their_mean_size": 8.6}}}, {"quantity": "the rise of the vacuum level over the slab's inside, in eV", "methods_and_checks": ["r²SCAN+rVV10, on the lowest structures that a search on learned potentials and DFT's relaxations found. A mean or a change counts from the starting surface. RPBE, rev-vdW-DF2 and HSE06 are single points on the r²SCAN+rVV10 structures and lattice, and of those only rev-vdW-DF2 has dispersion. The cell keeps the untreated lattice, so a modified layer can be strained. Energies have no zero-point, thermal or spin–orbit terms, and none is a barrier. Against measurements, r²SCAN+rVV10 overbound atoms on metals by a mean 12% of their bonds (28% for halogens), where RPBE erred by 5%, and its shifts of levels were off by 38%. Both missed our marks. No binding energy was checked on a semiconductor. A rebuilt layer's shift of levels depends on the structure that its search ended in, which all the methods share. In 76 such layers a second search moved it by a mean 22% (0.24 eV) in r²SCAN+rVV10, and by up to 2 eV, with a change of sign. It moved 78 plain overlayers' shifts by a mean 4%, and seven of those by 0.05 to 0.5 eV."], "members": [{"member": "Ge(110), with one H on each top Ge atom, at 4.4 per nm²", "r²SCAN+rVV10": 0.63, "RPBE": 0.61, "rev-vdW-DF2": 0.61, "HSE06": 0.64}, {"member": "Si(110), with one H on each top Si atom, at 4.8 per nm²", "r²SCAN+rVV10": 0.61, "RPBE": 0.6, "rev-vdW-DF2": 0.6, "HSE06": 0.66}], "agreement": {"margin": 0.03, "all methods": {"on_each_member's_sign": {"agree": 2, "disagree": 0}, "on_each_pair's_order": {"agree": 0, "disagree": 0, "too_close_to_tell": 1}}, "RPBE against r²SCAN+rVV10": {"on_each_member's_sign": {"agree": 2, "disagree": 0}, "on_each_pair's_order": {"agree": 0, "disagree": 0, "too_close_to_tell": 1}, "mean_difference": -0.015, "mean_absolute_difference_as_percent_of_the_mean_size": 2.4, "mean_absolute_difference_in_changes_between_members_as_percent_of_their_mean_size": null}, "rev-vdW-DF2 against r²SCAN+rVV10": {"on_each_member's_sign": {"agree": 2, "disagree": 0}, "on_each_pair's_order": {"agree": 0, "disagree": 0, "too_close_to_tell": 1}, "mean_difference": -0.015, "mean_absolute_difference_as_percent_of_the_mean_size": 2.4, "mean_absolute_difference_in_changes_between_members_as_percent_of_their_mean_size": null}, "HSE06 against r²SCAN+rVV10": {"on_each_member's_sign": {"agree": 2, "disagree": 0}, "on_each_pair's_order": {"agree": 0, "disagree": 0, "too_close_to_tell": 1}, "mean_difference": 0.03, "mean_absolute_difference_as_percent_of_the_mean_size": 4.8, "mean_absolute_difference_in_changes_between_members_as_percent_of_their_mean_size": null}}}]}